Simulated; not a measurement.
{"material": "amorphous Al₀.₇Mg₀.₃O₁.₃₅ on GaAs", "family": "amorphous insulators on silicon, germanium and other cubic channels", "design": {"channel": "GaAs", "host": "Al", "guest": "Mg", "share": 0.3, "nitrogen": 0}, "what": "one periodic stack of amorphous Al₀.₇Mg₀.₃O₁.₃₅ and GaAs(001), with two interfaces", "formula": "Al46Ga48Mg20As40O101", "method": "A stack is periodic, with two abrupt interfaces on GaAs(001), and has no native oxide, interlayer, hydrogen or fixed charge. Both of the channel's faces end in Ga. The insulator has just enough extra anions to take the electrons of the faces' cut bonds. The insulator was melted and quenched between the faces by the learned potential PET-MAD, with every mass set to 25 u, under restraints that keep the channel whole, its back bonds free of anions, the anions apart and the film unpolarised. Then r²SCAN relaxed it for up to about eight steps at one k-point, with the channel's inner planes held, and lined up the two sides by the potentials at their atoms. The insulator's edges are medians over 6 cells of the glass alone, which PET-MAD quenched and r²SCAN relaxed. They are from PBE0 with 1/ε∞ of exact exchange, in one snapshot of PET-MAD's zero-point and 300 K vibrations. The channel's edges are HSE06's at r²SCAN's lattice, with the valence edge raised as spin–orbit coupling raises r²SCAN's. The code is our DFT code, but for the channel's lattice and spin–orbit shift and the glass's ε∞, which are VASP's.", "check_against_measurements": {"summary": "This method failed its check, against internal photoemission from one group on 12 channels and photoemission from seven groups on silicon. Between channels, a change in the insulator's conduction edge over the channel's valence edge was 0.68 eV off (root mean square), where 0.5 was allowed and predicting no change gives 0.70. A change of insulator was 0.69 eV off for electrons, against 0.64, and 0.87 for holes, against 0.92. Without silica, both were about twice as far off as predicting no change. Against internal photoemission, the conduction edges of insulators other than silica lay 0.5 eV too low on silicon, on average, and 0.5 eV too high on germanium. Barriers for holes were 0.7 eV too high on average, and Al₂O₃'s and HfO₂'s on silicon 0.9 to 2.3 eV too high. Nine of the alloy channels weren't compared, SiGe among them. The channel's gap, which the barrier for electrons subtracts, is unchecked, as are the density, the permittivity and the bonds.", "properties": {}}, "caveats": ["The potential feels no long-range field, and it sets where the ions near the interface end up, and so the interface's dipole. Melting eight pairs again in r²SCAN moved their mean barriers by up to 0.7 eV, and the standard errors leave that out.", "A stack has a gap if r²SCAN gives it over 0.3 eV at its one k-point. The others are averaged in, and the mean is unsound if they are the majority.", "By our own rule, a cell is partly crystallised if its cations' strongest Bragg peak is over half a perfect crystal's. Glassy ones have 0.15 to 0.4 of it, and some lie between.", "The hybrid's gaps of these glasses can miss those of real films by about 2 eV either way. Silica's is 9.9 eV against a measured 8.9 (Afanas'ev and Stesmans, 2000)."], "against_photoemission": "This very pair wasn't compared. In the check's Al₂O₃ on GaAs, the insulator's conduction edge over the channel's valence edge is 0.12 eV below one group's measured value, and the barrier for holes is 1.19 eV above what follows from that group's gap of the insulator. This design may miss by another amount.", "this_stack": {"electron_barrier_ev": 2.557, "hole_barrier_ev": 3.167, "r2scan_gap_at_one_k_point_ev": 1.759}, "mean_of_all_stacks": {"electron_barrier_ev": 2.121, "hole_barrier_ev": 3.603, "percent_with_a_gap": 100.0}, "partly_crystallised": false, "strongest_bragg_peak_of_the_cations": 0.171, "mean_atom_of_the_channel_faces": {"bonds_to_insulator_anions": 2.0, "bonds_to_insulator_cations": 0.438, "bonds_along_the_face": 0.0, "share_with_under_four_bonds": 0.062}, "largest_force_left_ev_angstrom": 0.03, "quench_ps": 14.1, "structure_from_learned_potential": {"lattice_angstrom": [[11.336, 0.0, 0.0], [0.0, 11.336, 0.0], [0.0, 0.0, 31.862]], "sites_fractional": [["Ga", 0.9989, 0.9948, 0.4437], ["Ga", 0.3038, 0.2654, 0.4696], ["Ga", 0.0251, 0.5153, 0.4253], ["Ga", 0.2259, 0.738, 0.4462], ["Ga", 0.5388, 0.0257, 0.4437], ["Ga", 0.7424, 0.2543, 0.4435], ["Ga", 0.5148, 0.489, 0.4492], ["Ga", 0.8049, 0.7595, 0.4487], ["As", 0.1487, 0.3597, 0.4026], ["As", 0.3816, 0.1343, 0.4061], ["As", 0.1299, 0.8791, 0.399], ["As", 0.38, 0.6248, 0.407], ["As", 0.6283, 0.3792, 0.3977], ["As", 0.8825, 0.1342, 0.403], ["As", 0.6426, 0.868, 0.4068], ["As", 0.879, 0.6341, 0.3924], ["Ga", 0.0093, 0.2561, 0.3567], ["Ga", 0.2587, 0.0083, 0.3575], ["Ga", 0.0084, 0.76, 0.3523], ["Ga", 0.2565, 0.5004, 0.358], ["Ga", 0.4995, 0.2488, 0.3561], ["Ga", 0.7548, 0.0017, 0.3582], ["Ga", 0.5019, 0.7503, 0.3597], ["Ga", 0.7501, 0.5022, 0.3533], ["As", 0.125, 0.125, 0.3113], ["As", 0.375, 0.375, 0.3113], ["As", 0.125, 0.625, 0.3113], ["As", 0.375, 0.875, 0.3113], ["As", 0.625, 0.125, 0.3113], ["As", 0.875, 0.375, 0.3113], ["As", 0.625, 0.625, 0.3113], ["As", 0.875, 0.875, 0.3113], ["Ga", 0.0, 0.0, 0.2669], ["Ga", 0.25, 0.25, 0.2669], ["Ga", 0.0, 0.5, 0.2669], ["Ga", 0.25, 0.75, 0.2669], ["Ga", 0.5, 0.0, 0.2669], ["Ga", 0.75, 0.25, 0.2669], ["Ga", 0.5, 0.5, 0.2669], ["Ga", 0.75, 0.75, 0.2669], ["As", 0.125, 0.375, 0.2224], ["As", 0.375, 0.125, 0.2224], ["As", 0.125, 0.875, 0.2224], ["As", 0.375, 0.625, 0.2224], ["As", 0.625, 0.375, 0.2224], ["As", 0.875, 0.125, 0.2224], ["As", 0.625, 0.875, 0.2224], ["As", 0.875, 0.625, 0.2224], ["Ga", 0.0, 0.25, 0.1779], ["Ga", 0.25, 0.0, 0.1779], ["Ga", 0.0, 0.75, 0.1779], ["Ga", 0.25, 0.5, 0.1779], ["Ga", 0.5, 0.25, 0.1779], ["Ga", 0.75, 0.0, 0.1779], ["Ga", 0.5, 0.75, 0.1779], ["Ga", 0.75, 0.5, 0.1779], ["As", 0.125, 0.125, 0.1334], ["As", 0.375, 0.375, 0.1334], ["As", 0.125, 0.625, 0.1334], ["As", 0.375, 0.875, 0.1334], ["As", 0.625, 0.125, 0.1334], ["As", 0.875, 0.375, 0.1334], ["As", 0.625, 0.625, 0.1334], ["As", 0.875, 0.875, 0.1334], ["Ga", 0.9927, 0.0069, 0.0873], ["Ga", 0.2395, 0.2607, 0.091], ["Ga", 0.0005, 0.5044, 0.0896], ["Ga", 0.2476, 0.7466, 0.0894], ["Ga", 0.5056, 0.0025, 0.0899], ["Ga", 0.7462, 0.2497, 0.0854], ["Ga", 0.4997, 0.5001, 0.088], ["Ga", 0.7471, 0.7565, 0.0894], ["As", 0.126, 0.3897, 0.0436], ["As", 0.3746, 0.1381, 0.0534], ["As", 0.1134, 0.8672, 0.0467], ["As", 0.3722, 0.6254, 0.0408], ["As", 0.6142, 0.3744, 0.0407], ["As", 0.8761, 0.133, 0.0363], ["As", 0.6451, 0.8942, 0.0415], ["As", 0.8816, 0.641, 0.0466], ["Ga", 0.9899, 0.2881, 0.9962], ["Ga", 0.2603, 0.9897, 0.019], ["Ga", 0.9796, 0.7736, 0.9953], ["Ga", 0.2625, 0.4885, 0.9928], ["Ga", 0.4539, 0.2669, 0.998], ["Ga", 0.7772, 0.0018, 0.9826], ["Ga", 0.4781, 0.7946, 0.0158], ["Ga", 0.7606, 0.5077, 0.0098], ["Al", 0.1511, 0.0925, 0.6204], ["Al", 0.5452, 0.7252, 0.8346], ["Mg", 0.9952, 0.4487, 0.859], ["O", 0.489, 0.1307, 0.7639], ["O", 0.2653, 0.1909, 0.9023], ["Mg", 0.7737, 0.6484, 0.9015], ["Al", 0.8908, 0.1784, 0.8197], ["Mg", 0.3722, 0.2796, 0.7511], ["O", 0.8391, 0.6635, 0.4968], ["O", 0.4905, 0.0422, 0.6866], ["O", 0.254, 0.7627, 0.9016], ["O", 0.7183, 0.4173, 0.6959], ["O", 0.5342, 0.6739, 0.5807], ["Al", 0.0277, 0.5485, 0.6008], ["Al", 0.6333, 0.5232, 0.8247], ["O", 0.3073, 0.1429, 0.7153], ["Al", 0.2246, 0.4729, 0.6621], ["Al", 0.6445, 0.3129, 0.6633], ["Mg", 0.8379, 0.64, 0.7595], ["Al", 0.3262, 0.9045, 0.6114], ["Al", 0.0355, 0.9686, 0.696], ["O", 0.8103, 0.8138, 0.7545], ["O", 0.2861, 0.1344, 0.5033], ["Al", 0.1779, 0.2328, 0.708], ["O", 0.5598, 0.1996, 0.5594], ["O", 0.0266, 0.5171, 0.546], ["Al", 0.144, 0.8518, 0.7554], ["O", 0.3882, 0.8621, 0.5614], ["O", 0.3534, 0.2418, 0.8208], ["O", 0.9139, 0.5701, 0.7116], ["Mg", 0.9681, 0.8619, 0.9115], ["O", 0.7576, 0.9975, 0.6228], ["O", 0.667, 0.3765, 0.6132], ["Al", 0.5096, 0.8857, 0.676], ["Al", 0.3961, 0.0285, 0.9517], ["O", 0.1508, 0.3754, 0.8579], ["Mg", 0.6079, 0.0777, 0.6385], ["O", 0.878, 0.9923, 0.7007], ["O", 0.7085, 0.0479, 0.9321], ["Mg", 0.2153, 0.3578, 0.9151], ["O", 0.2844, 0.4597, 0.7855], ["O", 0.7685, 0.0907, 0.5387], ["O", 0.5007, 0.5944, 0.8063], ["O", 0.6474, 0.8043, 0.8047], ["Al", 0.2247, 0.3337, 0.8131], ["Mg", 0.3816, 0.7945, 0.7739], ["Al", 0.0446, 0.7167, 0.8308], ["O", 0.0348, 0.7247, 0.9445], ["O", 0.4364, 0.4348, 0.574], ["Al", 0.6555, 0.8615, 0.7481], ["O", 0.9338, 0.3128, 0.6685], ["Mg", 0.3718, 0.1615, 0.6591], ["O", 0.8386, 0.9619, 0.8187], ["O", 0.1134, 0.8249, 0.7019], ["O", 0.6992, 0.0095, 0.7528], ["Al", 0.0287, 0.8409, 0.6113], ["O", 0.8883, 0.3085, 0.5809], ["Al", 0.1509, 0.6561, 0.9143], ["Al", 0.0407, 0.3887, 0.5108], ["Al", 0.3581, 0.1285, 0.8638], ["O", 0.1138, 0.4321, 0.6218], ["Al", 0.8524, 0.2287, 0.534], ["O", 0.1554, 0.5824, 0.6936], ["O", 0.0702, 0.7506, 0.5273], ["O", 0.5194, 0.9982, 0.5022], ["Mg", 0.0131, 0.6877, 0.6799], ["O", 0.3504, 0.3645, 0.9716], ["Mg", 0.6778, 0.6647, 0.5395], ["O", 0.8068, 0.8185, 0.8818], ["O", 0.0335, 0.1199, 0.8315], ["Al", 0.7837, 0.9549, 0.571], ["O", 0.1986, 0.5257, 0.9415], ["Al", 0.2341, 0.763, 0.544], ["O", 0.8642, 0.3886, 0.9819], ["Al", 0.8599, 0.9778, 0.7618], ["O", 0.8854, 0.5127, 0.6264], ["Al", 0.6092, 0.1669, 0.9167], ["Al", 0.7782, 0.4887, 0.496], ["O", 0.0654, 0.6851, 0.6178], ["O", 0.4098, 0.3921, 0.4789], ["O", 0.8828, 0.8853, 0.9696], ["O", 0.6382, 0.5527, 0.481], ["O", 0.8974, 0.6846, 0.8156], ["O", 0.2736, 0.8205, 0.493], ["Al", 0.1489, 0.1288, 0.9321], ["O", 0.1656, 0.2649, 0.7661], ["O", 0.9848, 0.2458, 0.5072], ["O", 0.5181, 0.1547, 0.8715], ["O", 0.3673, 0.8289, 0.6587], ["O", 0.4107, 0.9724, 0.9028], ["Al", 0.3981, 0.0239, 0.736], ["O", 0.065, 0.1207, 0.7101], ["O", 0.7666, 0.3243, 0.4978], ["O", 0.9403, 0.4735, 0.4774], ["Al", 0.9981, 0.6267, 0.5047], ["O", 0.0586, 0.0204, 0.9107], ["O", 0.2686, 0.364, 0.6978], ["Mg", 0.0711, 0.119, 0.7719], ["O", 0.7228, 0.5565, 0.9556], ["Mg", 0.1886, 0.5757, 0.7534], ["Mg", 0.8863, 0.1723, 0.7041], ["Al", 0.7774, 0.4189, 0.937], ["Al", 0.4137, 0.5296, 0.7673], ["O", 0.6712, 0.2631, 0.7662], ["O", 0.0716, 0.6086, 0.8688], ["O", 0.3006, 0.0558, 0.6175], ["O", 0.1366, 0.7188, 0.785], ["O", 0.499, 0.1497, 0.9588], ["O", 0.0266, 0.9489, 0.7612], ["O", 0.3378, 0.5668, 0.6406], ["Al", 0.8039, 0.8109, 0.8227], ["O", 0.7656, 0.1663, 0.8546], ["Al", 0.5299, 0.3213, 0.5895], ["O", 0.1851, 0.8567, 0.5875], ["Al", 0.7641, 0.327, 0.8625], ["Al", 0.0338, 0.2903, 0.6216], ["O", 0.2474, 0.0628, 0.968], ["O", 0.3503, 0.6507, 0.7405], ["Mg", 0.7671, 0.9998, 0.8737], ["O", 0.7153, 0.5256, 0.7773], ["Al", 0.4082, 0.5832, 0.5916], ["O", 0.9084, 0.8073, 0.6493], ["Al", 0.7972, 0.4306, 0.5916], ["O", 0.8914, 0.142, 0.7658], ["O", 0.2811, 0.9267, 0.7572], ["O", 0.159, 0.2224, 0.6508], ["Al", 0.0982, 0.0016, 0.8568], ["Al", 0.63, 0.1368, 0.7375], ["O", 0.2549, 0.0003, 0.8488], ["O", 0.9011, 0.8773, 0.4715], ["O", 0.5302, 0.9265, 0.6198], ["Mg", 0.32, 0.4589, 0.5271], ["O", 0.636, 0.1492, 0.4654], ["O", 0.0756, 0.1741, 0.5826], ["O", 0.5076, 0.2564, 0.6413], ["O", 0.6811, 0.8434, 0.5541], ["Al", 0.8708, 0.4557, 0.6796], ["O", 0.394, 0.9114, 0.9908], ["O", 0.6412, 0.6338, 0.864], ["Al", 0.5374, 0.831, 0.5769], ["Mg", 0.2875, 0.6959, 0.6823], ["O", 0.9307, 0.9012, 0.5676], ["O", 0.4958, 0.8729, 0.7372], ["O", 0.6955, 0.2995, 0.9186], ["O", 0.0502, 0.8551, 0.8541], ["O", 0.4162, 0.8054, 0.8348], ["O", 0.7613, 0.517, 0.5501], ["O", 0.2967, 0.6198, 0.5528], ["O", 0.0803, 0.2591, 0.9497], ["O", 0.1051, 0.6242, 0.4614], ["Al", 0.9939, 0.8833, 0.5178], ["Al", 0.7971, 0.9011, 0.6651], ["Al", 0.6574, 0.4068, 0.7485], ["O", 0.6626, 0.8472, 0.6877], ["Mg", 0.5523, 0.2322, 0.8169], ["Mg", 0.1244, 0.1541, 0.5238], ["O", 0.0635, 0.0085, 0.4978], ["O", 0.191, 0.358, 0.5074], ["O", 0.894, 0.3321, 0.8298], ["O", 0.8356, 0.4661, 0.8895], ["Al", 0.6144, 0.1143, 0.5194], ["O", 0.6302, 0.3789, 0.8403], ["Al", 0.3259, 0.8712, 0.8738], ["O", 0.0644, 0.9783, 0.6404], ["O", 0.4994, 0.4144, 0.7462], ["O", 0.6934, 0.1793, 0.6858], ["Mg", 0.3519, 0.9735, 0.5116]]}, "structure_after_r2scan": {"lattice_angstrom": [[11.336, 0.0, 0.0], [0.0, 11.336, 0.0], [0.0, 0.0, 31.862]], "sites_fractional": [["Ga", 0.9927, 0.9866, 0.444], ["Ga", 0.2921, 0.2586, 0.468], ["Ga", 0.0185, 0.5068, 0.4251], ["Ga", 0.217, 0.7303, 0.4464], ["Ga", 0.5322, 0.0175, 0.4419], ["Ga", 0.7361, 0.2474, 0.4439], ["Ga", 0.506, 0.4822, 0.449], ["Ga", 0.7992, 0.7501, 0.4483], ["As", 0.1456, 0.3558, 0.4018], ["As", 0.3778, 0.1296, 0.4052], ["As", 0.1262, 0.8752, 0.3989], ["As", 0.3755, 0.6218, 0.407], ["As", 0.6241, 0.3747, 0.3978], ["As", 0.8793, 0.13, 0.4035], ["As", 0.6398, 0.8625, 0.406], ["As", 0.8762, 0.6283, 0.3917], ["Ga", 0.0057, 0.2524, 0.3566], ["Ga", 0.2558, 0.0053, 0.3574], ["Ga", 0.0055, 0.7568, 0.3525], ["Ga", 0.254, 0.4985, 0.358], ["Ga", 0.4965, 0.2454, 0.3559], ["Ga", 0.7526, 0.999, 0.3583], ["Ga", 0.4993, 0.7476, 0.3596], ["Ga", 0.7462, 0.498, 0.3534], ["As", 0.125, 0.125, 0.3113], ["As", 0.375, 0.375, 0.3113], ["As", 0.125, 0.625, 0.3113], ["As", 0.375, 0.875, 0.3113], ["As", 0.625, 0.125, 0.3113], ["As", 0.875, 0.375, 0.3113], ["As", 0.625, 0.625, 0.3113], ["As", 0.875, 0.875, 0.3113], ["Ga", 0.0, 0.0, 0.2669], ["Ga", 0.25, 0.25, 0.2669], ["Ga", 0.0, 0.5, 0.2669], ["Ga", 0.25, 0.75, 0.2669], ["Ga", 0.5, 0.0, 0.2669], ["Ga", 0.75, 0.25, 0.2669], ["Ga", 0.5, 0.5, 0.2669], ["Ga", 0.75, 0.75, 0.2669], ["As", 0.125, 0.375, 0.2224], ["As", 0.375, 0.125, 0.2224], ["As", 0.125, 0.875, 0.2224], ["As", 0.375, 0.625, 0.2224], ["As", 0.625, 0.375, 0.2224], ["As", 0.875, 0.125, 0.2224], ["As", 0.625, 0.875, 0.2224], ["As", 0.875, 0.625, 0.2224], ["Ga", 0.0, 0.25, 0.1779], ["Ga", 0.25, 0.0, 0.1779], ["Ga", 0.0, 0.75, 0.1779], ["Ga", 0.25, 0.5, 0.1779], ["Ga", 0.5, 0.25, 0.1779], ["Ga", 0.75, 0.0, 0.1779], ["Ga", 0.5, 0.75, 0.1779], ["Ga", 0.75, 0.5, 0.1779], ["As", 0.125, 0.125, 0.1334], ["As", 0.375, 0.375, 0.1334], ["As", 0.125, 0.625, 0.1334], ["As", 0.375, 0.875, 0.1334], ["As", 0.625, 0.125, 0.1334], ["As", 0.875, 0.375, 0.1334], ["As", 0.625, 0.625, 0.1334], ["As", 0.875, 0.875, 0.1334], ["Ga", 0.9907, 0.0065, 0.087], ["Ga", 0.2382, 0.2613, 0.0909], ["Ga", 0.9998, 0.5035, 0.0891], ["Ga", 0.2457, 0.7468, 0.0887], ["Ga", 0.5039, 0.0026, 0.0896], ["Ga", 0.7454, 0.2487, 0.085], ["Ga", 0.4981, 0.4989, 0.0873], ["Ga", 0.7479, 0.7547, 0.0892], ["As", 0.119, 0.3829, 0.0426], ["As", 0.3684, 0.1337, 0.0531], ["As", 0.1058, 0.8633, 0.0461], ["As", 0.3635, 0.6169, 0.0405], ["As", 0.6089, 0.367, 0.0404], ["As", 0.8684, 0.1257, 0.0357], ["As", 0.6401, 0.8898, 0.0417], ["As", 0.8756, 0.6335, 0.0456], ["Ga", 0.9792, 0.2792, 0.9958], ["Ga", 0.2525, 0.9862, 0.0186], ["Ga", 0.9691, 0.7682, 0.9949], ["Ga", 0.2549, 0.4755, 0.9908], ["Ga", 0.4477, 0.2544, 0.9966], ["Ga", 0.7622, 0.9913, 0.9818], ["Ga", 0.4737, 0.7837, 0.0174], ["Ga", 0.7548, 0.4984, 0.0083], ["Al", 0.1324, 0.0723, 0.6204], ["Al", 0.5242, 0.703, 0.8338], ["Mg", 0.9688, 0.4324, 0.8572], ["O", 0.4691, 0.1043, 0.7672], ["O", 0.247, 0.1865, 0.9002], ["Mg", 0.7517, 0.6303, 0.8989], ["Al", 0.8687, 0.1428, 0.8209], ["Mg", 0.3659, 0.2537, 0.7551], ["O", 0.8318, 0.6525, 0.4955], ["O", 0.4874, 0.0293, 0.6913], ["O", 0.2371, 0.7463, 0.9019], ["O", 0.6995, 0.4004, 0.6939], ["O", 0.5178, 0.6614, 0.5809], ["Al", 0.0144, 0.5324, 0.6003], ["Al", 0.6088, 0.4988, 0.8228], ["O", 0.2901, 0.1276, 0.7162], ["Al", 0.2093, 0.4559, 0.6602], ["Al", 0.6299, 0.2949, 0.6609], ["Mg", 0.8164, 0.6195, 0.7598], ["Al", 0.3166, 0.8975, 0.6125], ["Al", 0.0144, 0.9486, 0.696], ["O", 0.7888, 0.7956, 0.7563], ["O", 0.2738, 0.1253, 0.5005], ["Al", 0.1561, 0.2152, 0.7082], ["O", 0.5437, 0.1889, 0.5563], ["O", 0.0146, 0.505, 0.545], ["Al", 0.1212, 0.8325, 0.7554], ["O", 0.3737, 0.8524, 0.561], ["O", 0.3136, 0.2245, 0.8159], ["O", 0.8956, 0.5515, 0.7123], ["Mg", 0.9501, 0.849, 0.9112], ["O", 0.7341, 0.9766, 0.6219], ["O", 0.6526, 0.3602, 0.6109], ["Al", 0.4909, 0.8704, 0.678], ["Al", 0.3944, 0.0049, 0.9518], ["O", 0.124, 0.3648, 0.8541], ["Mg", 0.5843, 0.063, 0.6373], ["O", 0.8564, 0.9723, 0.6998], ["O", 0.6937, 0.0342, 0.9308], ["Mg", 0.1886, 0.3486, 0.9111], ["O", 0.2601, 0.4433, 0.7819], ["O", 0.7561, 0.0782, 0.5381], ["O", 0.4792, 0.5751, 0.8036], ["O", 0.6264, 0.7874, 0.8056], ["Al", 0.1922, 0.3215, 0.8085], ["Mg", 0.3584, 0.7749, 0.7743], ["Al", 0.0246, 0.7, 0.8317], ["O", 0.0199, 0.7134, 0.9447], ["O", 0.4207, 0.4226, 0.5729], ["Al", 0.6335, 0.8424, 0.7489], ["O", 0.916, 0.2958, 0.668], ["Mg", 0.3337, 0.1824, 0.6582], ["O", 0.8178, 0.9484, 0.8186], ["O", 0.0945, 0.8032, 0.7016], ["O", 0.6775, 0.9907, 0.7517], ["Al", 0.0125, 0.8244, 0.6111], ["O", 0.876, 0.2968, 0.5805], ["Al", 0.1331, 0.6418, 0.9144], ["Al", 0.0285, 0.3769, 0.5101], ["Al", 0.3334, 0.1291, 0.8594], ["O", 0.0992, 0.4133, 0.6199], ["Al", 0.8417, 0.216, 0.5339], ["O", 0.1344, 0.5598, 0.6918], ["O", 0.0609, 0.7408, 0.5267], ["O", 0.5081, 0.9886, 0.4995], ["Mg", 0.9912, 0.6676, 0.6788], ["O", 0.35, 0.3578, 0.9715], ["Mg", 0.6588, 0.6508, 0.5396], ["O", 0.7861, 0.8002, 0.8808], ["O", 0.0181, 0.0933, 0.831], ["Al", 0.7681, 0.9403, 0.5704], ["O", 0.1834, 0.5102, 0.9406], ["Al", 0.2247, 0.756, 0.5444], ["O", 0.8535, 0.3777, 0.9794], ["Al", 0.8371, 0.96, 0.7605], ["O", 0.8724, 0.498, 0.6267], ["Al", 0.5905, 0.15, 0.9142], ["Al", 0.7695, 0.4818, 0.4961], ["O", 0.0511, 0.6699, 0.617], ["O", 0.3968, 0.3871, 0.4768], ["O", 0.8702, 0.8775, 0.9691], ["O", 0.6275, 0.5446, 0.4818], ["O", 0.8777, 0.6659, 0.816], ["O", 0.2636, 0.8123, 0.4927], ["Al", 0.1405, 0.1162, 0.932], ["O", 0.1265, 0.2571, 0.7625], ["O", 0.9733, 0.2337, 0.5064], ["O", 0.4909, 0.1366, 0.8701], ["O", 0.3466, 0.8194, 0.6607], ["O", 0.4246, 0.9218, 0.9093], ["Al", 0.375, 0.0057, 0.7376], ["O", 0.0463, 0.0991, 0.7096], ["O", 0.7571, 0.316, 0.4981], ["O", 0.9313, 0.4626, 0.4758], ["Al", 0.9901, 0.6166, 0.5044], ["O", 0.0483, 0.0062, 0.9118], ["O", 0.2591, 0.338, 0.691], ["Mg", 0.0479, 0.1008, 0.7709], ["O", 0.7094, 0.5425, 0.9544], ["Mg", 0.1636, 0.5604, 0.7518], ["Mg", 0.8639, 0.1546, 0.7037], ["Al", 0.7602, 0.404, 0.9356], ["Al", 0.3903, 0.5122, 0.7643], ["O", 0.6461, 0.2372, 0.7587], ["O", 0.0484, 0.5929, 0.8702], ["O", 0.2854, 0.0479, 0.619], ["O", 0.1129, 0.7001, 0.785], ["O", 0.4877, 0.135, 0.9576], ["O", 0.0027, 0.928, 0.7594], ["O", 0.3185, 0.5549, 0.6395], ["Al", 0.7852, 0.7944, 0.821], ["O", 0.7268, 0.1419, 0.8508], ["Al", 0.5147, 0.3081, 0.5877], ["O", 0.1721, 0.8474, 0.5879], ["Al", 0.7431, 0.3064, 0.8617], ["Al", 0.0157, 0.273, 0.6212], ["O", 0.245, 0.0477, 0.9652], ["O", 0.3255, 0.6352, 0.7389], ["Mg", 0.7348, 0.9724, 0.8735], ["O", 0.6948, 0.5017, 0.776], ["Al", 0.3918, 0.5702, 0.5912], ["O", 0.8884, 0.7886, 0.648], ["Al", 0.7835, 0.4184, 0.5913], ["O", 0.8706, 0.1217, 0.7658], ["O", 0.2574, 0.9092, 0.7585], ["O", 0.1367, 0.2024, 0.6508], ["Al", 0.0897, 0.9829, 0.8587], ["Al", 0.5983, 0.1078, 0.7307], ["O", 0.2498, 0.9854, 0.8551], ["O", 0.8943, 0.8686, 0.4703], ["O", 0.5046, 0.9129, 0.6207], ["Mg", 0.3066, 0.4509, 0.5256], ["O", 0.6301, 0.1391, 0.4638], ["O", 0.0583, 0.1554, 0.5821], ["O", 0.4902, 0.2418, 0.6393], ["O", 0.6625, 0.8316, 0.5533], ["Al", 0.8535, 0.4378, 0.6796], ["O", 0.3887, 0.9053, 0.9963], ["O", 0.6176, 0.6083, 0.8625], ["Al", 0.5212, 0.8178, 0.5775], ["Mg", 0.2607, 0.6842, 0.681], ["O", 0.9149, 0.8858, 0.5669], ["O", 0.4738, 0.8532, 0.7378], ["O", 0.6802, 0.2817, 0.9167], ["O", 0.0333, 0.8396, 0.8541], ["O", 0.3957, 0.7835, 0.8347], ["O", 0.7519, 0.5086, 0.5502], ["O", 0.2846, 0.6107, 0.5516], ["O", 0.0697, 0.2457, 0.95], ["O", 0.0966, 0.6164, 0.4606], ["Al", 0.9836, 0.8726, 0.5179], ["Al", 0.7757, 0.8813, 0.6642], ["Al", 0.6351, 0.3852, 0.7461], ["O", 0.6427, 0.8257, 0.688], ["Mg", 0.5714, 0.1846, 0.8152], ["Mg", 0.114, 0.1437, 0.5238], ["O", 0.0555, 0.9972, 0.4982], ["O", 0.179, 0.3481, 0.5058], ["O", 0.8764, 0.2968, 0.8333], ["O", 0.8115, 0.4499, 0.8867], ["Al", 0.6035, 0.1032, 0.5177], ["O", 0.612, 0.3525, 0.8365], ["Al", 0.3218, 0.8514, 0.8773], ["O", 0.0448, 0.9594, 0.6407], ["O", 0.4779, 0.3973, 0.7441], ["O", 0.6786, 0.1599, 0.6812], ["Mg", 0.341, 0.9652, 0.5105]]}, "definitions": "The barrier for holes is the channel's valence edge less the insulator's, and that for electrons is the insulator's conduction edge less the channel's. By our own rule, the glass's valence edge passes over one filled level for every 20 anions, which in oxides usually puts it 0.2 to 0.7 eV under the highest, and with nitrogen can put it further. Its conduction edge passes over up to as many empty levels that are spread over fewer than ten atoms.", "run_times": ["r²SCAN and HSE06 on the channel's crystal in our DFT code (8 atoms): 46 s on 16 vCPUs (Intel Xeon).", "melt, quench and vibrations of the glass with PET-MAD, 6 runs (127 atoms): 1,155 to 2,069 s each on 4 vCPUs (AMD EPYC, Intel Xeon).", "r²SCAN relaxation of the glass in our DFT code, 6 runs (127 atoms): 81 to 301 s each on 16 vCPUs (AMD EPYC, Intel Xeon).", "levels of the glass in our DFT code, once with HSE06 and twice with dielectric-dependent PBE0, 6 runs (127 atoms): 262 to 543 s each on 16 vCPUs (Intel Xeon).", "melt and quench of the insulator on the channel with PET-MAD, 10 runs (255 atoms): 782 to 1,379 s each on 16 vCPUs (AMD EPYC, Intel Xeon).", "r²SCAN relaxation of the stack in our DFT code, 10 runs (255 atoms): 209 to 495 s each on 16 vCPUs (Intel Xeon)."]}